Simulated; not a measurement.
{"material": "amorphous SiO₂/largely crystalline HfO₂ with an oxide layer of 75% Sc and 25% Zr", "family": "dipole layers between amorphous silica and largely crystalline hafnia", "design": {"dopant": "Sc", "codopant": "Zr", "share": 25}, "added_cations_1e14_per_cm2": {"Sc": 5.44, "Zr": 1.81}, "method": "Learned potentials made this structure. NEP89 quenched the two films, and PET-MAD relaxed them, and then, with every mass set to 25 u, melted the middle of the stack at 5000 K, held it at 3200 K for 4.5 ps, cooled it to 1400 K in 9 ps and then to 100 K, and relaxed it. r²SCAN at 500 eV (PAW, Γ point, dipole correction) then relaxed it for up to 12 steps, towards 0.12 eV/Å. Atoms tagged 0 stayed where the potentials put them, and those tagged 2 moved as one body. The undoped stacks' and crystalline oxides' values were calculated beforehand in the DFT code, with the same PAW files. A threshold shift is the vacuum step of a blank, which is the same stack with a layer of HfO₂, less this stack's.", "check_against_measurements": "This method missed its check: for six elements, differences between mean shifts were 0.32 V off, where 0.25 was allowed and predicting no change gives 0.44. That supports a large change's direction, and not its size. The other quantities are unchecked. Measured with Sc alone, in other stacks: −0.05 V for a whole film of its oxide, with fixed charge taken out (Adachi et al., ECS Transactions 11(4), 157, 2007). No measured shift was compared for Zr.", "limits": "There is no silicon channel, gate metal or fixed charge, and the layer was put at the interface by hand. The potentials have no explicit long-range electrostatics. PET-MAD's energies favour large dipoles more than r²SCAN's do, so it probably exaggerates differences between layers. The slab's free faces can set its gap. The melt's height is fixed by an assumed volume for each oxide, which the added thickness mostly repeats.", "note": "This is one small glass. Its step scatters from glass to glass by 0.6 to 1.2 V, depending on the layer, so only the mean of many is a prediction. A state's shares are as the DFT code divides it among the atoms, and another division would give other shares.", "zero_of_the_shifts": "The blank only adds HfO₂ to HfO₂, which should shift nothing, yet its vacuum step lies 0.26 ± 0.05 V from that of the stack with no layer, for an unknown cause. So the zero of these shifts is unsure by about that much, and those from the blank were mostly more negative than the measured ones. This layer's mean shift is negative from the blank and positive from the stack with no layer, so the calculation doesn't show which way it moves a threshold.", "threshold_shift_of_all_cells_V": {"mean": -0.124, "standard_error": 0.065, "cells": 127, "mean_from_the_stack_with_no_layer": 0.14}, "r2SCAN": {"vacuum_step_hafnia_less_silica_eV": -0.707, "slab_gap_eV": 3.756, "highest_filled_state_shares": {"Si": 0.0, "O": 0.94, "Hf": 0.05, "Sc": 0.01, "Zr": 0.0}, "lowest_empty_state_shares": {"Si": 0.03, "O": 0.37, "Hf": 0.05, "Sc": 0.06, "Zr": 0.49}, "threshold_shift_V": -0.899, "largest_force_left_eV_per_angstrom": 0.07, "dopants": {"Sc": {"effective_coordination_number": 5.03, "oxygen_bond_angstrom": 2.078, "share_of_its_oxygens_on_Si": 0.28, "share_of_its_oxygens_on_Hf": 0.76}, "Zr": {"effective_coordination_number": 4.48, "oxygen_bond_angstrom": 2.021, "share_of_its_oxygens_on_Si": 0.67, "share_of_its_oxygens_on_Hf": 0.44}}, "Si_O_Si_bridges": 42, "oxygens_on_one_Si": 12, "O_O_bonds": 0}, "structure_from_the_learned_potentials": {"cell_angstrom": [10.5, 10.5, 29.0], "elements": "Si Si O O Si O O Si O Si Si Si O O O O Si Si O O O O Si O O O O O Si O Si O O O O O Si O Si O Si O O O O O O O O O Si O Si Si Si Si O Si O O O O O Si Si O O O O O O Si O Hf O Hf O O O O O O O O O Hf O Hf Hf O O O O O O Hf Hf O Hf Hf O O O O O O Hf Hf O Hf Hf Hf O O Hf O Hf O O Hf O Hf O O Hf Hf O Hf O O O O O O Hf O O O O Hf O Hf O O O Sc O O Sc O O O O O O O Sc O Sc O Sc Zr O Sc Zr", "tags": "011000010001101000101101010110100101011010111000000101110001111011010101222121111121211212211212111121122221112122212222222212112221112211221111111111111111111111111", "positions_angstrom": [[4.136, 7.156, 6.434], [7.097, 9.539, 11.471], [10.036, 6.045, 14.515], [8.192, 3.64, 8.752], [0.783, 10.255, 6.086], [3.46, 0.611, 9.118], [5.888, 6.121, 8.652], [4.157, 5.656, 12.335], [10.328, 5.417, 8.031], [1.398, 2.364, 6.579], [1.23, 7.497, 6.005], [6.256, 5.994, 14.204], [1.595, 8.651, 11.173], [1.045, 3.868, 6.155], [3.03, 3.197, 11.232], [9.166, 0.664, 8.951], [3.33, 0.616, 7.51], [4.938, 7.411, 9.049], [3.745, 4.496, 13.413], [4.761, 0.127, 6.971], [7.914, 3.277, 11.606], [6.909, 4.617, 13.681], [5.347, 4.935, 7.63], [3.986, 0.49, 11.796], [4.253, 4.158, 8.539], [6.474, 9.641, 13.044], [7.31, 9.97, 7.187], [1.457, 6.442, 9.846], [8.598, 7.049, 10.867], [4.71, 5.647, 6.315], [8.666, 3.862, 10.291], [0.608, 2.029, 7.96], [0.932, 1.259, 5.45], [0.788, 0.76, 10.354], [3.703, 7.352, 7.993], [4.816, 4.949, 11.002], [5.804, 9.42, 7.255], [5.155, 2.308, 10.133], [9.175, 7.215, 13.907], [8.168, 1.87, 6.805], [10.435, 1.693, 9.398], [9.794, 10.191, 6.682], [6.41, 2.071, 13.376], [6.077, 10.445, 10.55], [2.735, 6.393, 12.116], [0.265, 6.257, 5.562], [1.03, 7.616, 7.634], [5.348, 8.243, 6.187], [2.071, 10.156, 7.104], [5.714, 8.797, 8.759], [7.937, 3.423, 7.179], [10.073, 3.058, 10.209], [8.584, 0.428, 7.429], [2.77, 3.254, 12.895], [4.254, 3.664, 10.171], [2.429, 7.34, 10.836], [6.418, 3.913, 7.002], [10.377, 4.962, 6.468], [2.784, 7.264, 5.577], [4.03, 7.564, 10.39], [9.374, 7.283, 12.273], [8.585, 5.483, 10.519], [8.803, 2.941, 14.238], [0.256, 6.779, 8.799], [4.631, 0.763, 10.335], [7.223, 7.93, 10.923], [2.973, 2.084, 6.881], [9.619, 7.665, 9.651], [0.846, 8.879, 5.235], [9.968, 5.779, 18.224], [8.918, 4.305, 6.224], [7.564, 3.21, 13.206], [3.572, 0.36, 23.701], [10.192, 7.357, 22.238], [6.058, 2.108, 21.938], [8.48, 5.54, 19.558], [6.055, 5.607, 21.945], [2.114, 0.34, 19.659], [2.189, 7.354, 19.984], [7.443, 3.78, 19.77], [1.972, 4.004, 15.909], [4.679, 9.157, 17.971], [0.806, 9.106, 21.945], [9.949, 3.689, 19.787], [0.804, 5.608, 21.951], [3.332, 9.233, 16.358], [2.105, 0.346, 16.202], [2.279, 2.108, 23.33], [5.981, 7.307, 18.251], [8.82, 3.856, 23.706], [8.781, 2.113, 21.742], [4.783, 7.447, 20.038], [7.36, 0.099, 19.105], [3.534, 2.115, 21.746], [7.094, 2.304, 17.694], [10.191, 3.858, 22.235], [3.316, 2.016, 19.586], [4.5, 3.653, 16.61], [3.082, 2.313, 16.213], [8.57, 2.059, 19.516], [6.056, 9.107, 21.942], [9.665, 1.51, 17.857], [3.398, 2.075, 13.968], [3.532, 9.106, 21.749], [3.57, 3.857, 23.704], [8.778, 5.606, 21.75], [2.278, 5.606, 23.334], [0.739, 7.38, 18.573], [4.862, 10.31, 15.321], [8.759, 9.171, 19.65], [2.277, 9.106, 23.333], [6.146, 0.342, 17.533], [8.82, 0.36, 23.696], [8.819, 7.357, 23.708], [7.527, 9.106, 23.33], [9.964, 7.411, 20.167], [10.195, 0.358, 22.229], [6.379, 3.856, 23.756], [3.529, 5.606, 21.748], [7.528, 2.108, 23.326], [3.569, 7.356, 23.703], [4.944, 0.358, 22.232], [6.381, 0.359, 23.756], [1.129, 3.856, 23.762], [0.746, 4.058, 18.106], [7.526, 5.606, 23.333], [1.964, 5.75, 17.934], [3.272, 5.59, 19.654], [1.132, 0.358, 23.756], [1.129, 7.359, 23.765], [6.378, 7.358, 23.758], [3.067, 7.467, 15.703], [4.4, 1.434, 17.804], [2.105, 8.902, 17.982], [4.941, 3.857, 22.23], [8.781, 9.104, 21.748], [4.678, 3.794, 19.933], [4.608, 0.357, 20.165], [0.807, 2.109, 21.942], [4.941, 7.355, 22.232], [9.799, 0.396, 20.166], [3.406, 9.176, 19.682], [7.487, 7.53, 19.565], [1.89, 2.26, 17.923], [10.056, 9.041, 18.124], [8.598, 2.238, 16.292], [7.521, 7.068, 14.245], [5.294, 6.568, 13.015], [3.586, 5.532, 16.201], [1.232, 3.44, 13.224], [7.484, 0.498, 15.874], [8.627, 10.0, 11.519], [7.084, 5.595, 18.046], [6.813, 8.661, 16.85], [5.506, 6.048, 15.593], [9.239, 8.721, 14.547], [0.874, 0.288, 18.028], [4.528, 5.837, 18.068], [10.438, 9.617, 10.795], [2.165, 3.9, 19.74], [0.142, 4.177, 14.702], [7.361, 9.214, 15.002], [9.951, 3.675, 16.539], [5.879, 3.959, 18.249], [4.986, 0.764, 13.485]]}, "structure_after_r2SCAN": {"cell_angstrom": [10.5, 10.5, 29.0], "elements": "Si Si O O Si O O Si O Si Si Si O O O O Si Si O O O O Si O O O O O Si O Si O O O O O Si O Si O Si O O O O O O O O O Si O Si Si Si Si O Si O O O O O Si Si O O O O O O Si O Hf O Hf O O O O O O O O O Hf O Hf Hf O O O O O O Hf Hf O Hf Hf O O O O O O Hf Hf O Hf Hf Hf O O Hf O Hf O O Hf O Hf O O Hf Hf O Hf O O O O O O Hf O O O O Hf O Hf O O O Sc O O Sc O O O O O O O Sc O Sc O Sc Zr O Sc Zr", "tags": "011000010001101000101101010110100101011010111000000101110001111011010101222121111121211212211212111121122221112122212222222212112221112211221111111111111111111111111", "positions_angstrom": [[4.136, 7.156, 6.434], [7.132, 9.5, 11.36], [10.091, 5.804, 14.202], [8.192, 3.64, 8.752], [0.783, 10.255, 6.086], [3.46, 0.611, 9.118], [5.888, 6.121, 8.652], [4.124, 5.518, 12.296], [10.328, 5.417, 8.031], [1.398, 2.364, 6.579], [1.23, 7.497, 6.005], [6.314, 5.923, 14.107], [1.675, 8.621, 11.24], [1.045, 3.868, 6.155], [3.023, 3.094, 11.048], [9.166, 0.664, 8.951], [3.33, 0.616, 7.51], [4.938, 7.411, 9.049], [3.625, 4.337, 13.318], [4.761, 0.127, 6.971], [7.763, 3.376, 11.45], [6.853, 4.45, 13.759], [5.347, 4.935, 7.63], [4.01, 0.304, 11.649], [4.253, 4.158, 8.539], [6.454, 9.486, 12.886], [7.31, 9.97, 7.187], [1.45, 6.446, 9.846], [8.66, 7.073, 10.759], [4.71, 5.647, 6.315], [8.694, 3.882, 10.248], [0.608, 2.029, 7.96], [0.932, 1.259, 5.45], [0.802, 0.73, 10.341], [3.703, 7.352, 7.993], [4.838, 4.835, 10.992], [5.804, 9.42, 7.255], [5.215, 2.261, 10.054], [9.306, 7.064, 13.712], [8.168, 1.87, 6.805], [10.434, 1.666, 9.398], [9.794, 10.191, 6.682], [6.265, 2.015, 13.09], [6.177, 10.463, 10.445], [2.731, 6.285, 12.065], [0.265, 6.257, 5.562], [1.03, 7.616, 7.634], [5.348, 8.243, 6.187], [2.071, 10.156, 7.104], [5.714, 8.797, 8.759], [7.937, 3.423, 7.179], [10.067, 3.027, 10.223], [8.584, 0.428, 7.429], [2.703, 3.076, 12.684], [4.288, 3.59, 10.106], [2.451, 7.298, 10.841], [6.418, 3.913, 7.002], [10.377, 4.962, 6.468], [2.784, 7.264, 5.577], [4.049, 7.528, 10.396], [9.518, 7.344, 12.106], [8.71, 5.503, 10.457], [8.734, 2.681, 13.862], [0.256, 6.779, 8.799], [4.692, 0.72, 10.256], [7.262, 7.899, 10.817], [2.973, 2.084, 6.881], [9.636, 7.726, 9.562], [0.846, 8.879, 5.235], [9.847, 5.461, 17.699], [8.918, 4.305, 6.224], [7.432, 3.121, 13.013], [3.456, 0.005, 23.135], [10.076, 7.002, 21.672], [5.942, 1.753, 21.372], [8.344, 5.191, 19.023], [5.939, 5.252, 21.379], [1.989, -0.025, 19.177], [2.033, 7.038, 19.461], [7.301, 3.447, 19.299], [1.785, 3.667, 15.55], [4.506, 8.787, 17.401], [0.69, 8.751, 21.38], [9.81, 3.345, 19.253], [0.688, 5.253, 21.385], [3.105, 8.889, 15.839], [1.92, 0.04, 15.699], [2.163, 1.753, 22.764], [5.854, 6.913, 17.603], [8.704, 3.501, 23.14], [8.665, 1.758, 21.176], [4.64, 7.073, 19.457], [7.215, -0.184, 18.678], [3.418, 1.76, 21.18], [6.891, 1.97, 17.28], [10.075, 3.502, 21.669], [3.114, 1.692, 19.096], [4.364, 3.357, 16.049], [2.914, 1.952, 15.811], [8.391, 1.712, 19.015], [5.94, 8.752, 21.376], [9.432, 1.121, 17.308], [3.303, 1.863, 13.668], [3.416, 8.75, 21.183], [3.454, 3.502, 23.138], [8.662, 5.252, 21.184], [2.162, 5.251, 22.768], [0.583, 7.066, 18.046], [4.636, 10.14, 15.078], [8.571, 8.82, 19.091], [2.161, 8.751, 22.767], [5.912, 0.042, 17.152], [8.704, 0.005, 23.13], [8.703, 7.002, 23.142], [7.411, 8.751, 22.764], [9.816, 7.081, 19.617], [10.079, 0.003, 21.663], [6.263, 3.501, 23.19], [3.413, 5.252, 21.182], [7.412, 1.753, 22.76], [3.453, 7.002, 23.137], [4.828, 0.003, 21.666], [6.265, 0.004, 23.19], [1.013, 3.501, 23.196], [0.63, 3.764, 17.619], [7.41, 5.251, 22.767], [1.851, 5.469, 17.398], [3.139, 5.302, 19.132], [1.016, 0.003, 23.19], [1.013, 7.004, 23.2], [6.262, 7.003, 23.192], [2.915, 7.106, 15.164], [4.189, 1.19, 17.355], [1.931, 8.586, 17.458], [4.825, 3.502, 21.664], [8.665, 8.748, 21.182], [4.525, 3.44, 19.434], [4.518, -0.009, 19.566], [0.691, 1.754, 21.376], [4.825, 7.0, 21.666], [9.718, 0.032, 19.577], [3.278, 8.823, 19.131], [7.347, 7.164, 18.957], [1.658, 1.897, 17.485], [9.873, 8.694, 17.571], [8.388, 1.985, 15.872], [7.63, 6.915, 13.927], [5.279, 6.411, 12.956], [3.361, 5.188, 15.76], [1.146, 3.2, 12.886], [7.195, 0.342, 15.376], [8.649, 9.973, 11.5], [6.971, 5.19, 17.513], [6.826, 8.519, 16.521], [5.593, 6.204, 15.493], [9.406, 8.512, 14.448], [0.651, -0.038, 17.608], [4.392, 5.429, 17.56], [10.524, 9.607, 10.94], [2.027, 3.606, 19.22], [0.01, 3.872, 14.346], [7.493, 9.024, 14.744], [9.766, 3.375, 16.136], [5.704, 3.618, 17.775], [4.988, 0.578, 13.333]]}, "run_times": ["melt and quench of 2 cells with the learned potential PET-MAD, 64 runs (165 atoms): 1,986 to 4,777 s each on 4 vCPUs (AMD EPYC, Intel Xeon).", "r²SCAN relaxation, 128 runs (165 atoms): 116 to 967 s each on 16 vCPUs (AMD EPYC, Intel Xeon).", "HSE06 single point, 4 runs (165 atoms): 430 to 681 s each on 16 vCPUs (AMD EPYC)."]}